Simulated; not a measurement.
{"formula": "BaFeSi4O10", "space_group": "P2_12_12", "property": "infrared spectrum", "method": {"name": "r²SCAN+U (U = 2.5 eV on Fe), from the harmonic vibrations at Γ and the Born charges, with those charges from Berry phases, and with the electronic permittivity in HSE06", "program": "dft", "known_error": "In our tests of r²SCAN on 200 measured infrared and Raman lines of 41 crystals, half of the frequencies were within 1.6% and nine in ten within 7%, soft ones worst, but no intensity was compared with a measurement; none of those tests was on a magnet."}, "notes": ["In our tests HSE06's electronic permittivity was 5% below the measured one in MnO, and 7 to 25% below PBEsol+U's in four oxides.", "By symmetry, the optical modes are 23A, seen in Raman spectra alone; and 22B1 + 24B2 + 24B3, seen in both Raman and infrared spectra.", "Only a few kinds of bond are examined in naming a mode's motion, so it may also stretch others.", "The lines are at their harmonic, transverse frequencies. Stability away from Γ wasn't calculated. Intensities are areas, averaged over directions and for a mole of the formula as it's written. A relative one has the largest as 100, and is null where symmetry forbids the line. Brackets give the direction of the field that is absorbed. Only the main shares of the kinetic energy are given.", "The remaining notes are on the crystal's structure and ground state.", "In our tests on oxides, the gap in r²SCAN with a U missed measured ones by 0.5 eV on average, and was about as often too wide as too narrow.", "r²SCAN+U can choose the wrong magnetic order, or give one to a crystal that really has none."], "caution": "Some of these results are doubtful; see the notes after them.", "values": {"infrared_active_lines": 70, "strongest_line_cm-1": 1028, "its_intensity_km_per_mol": 1992, "total_intensity_km_per_mol": 12018, "highest_polar_longitudinal_frequency_cm-1": 1262, "lines": [{"frequency_cm-1": 43, "symmetry": "B3 (∥ a)", "relative_intensity": 1, "raman_active": true, "kinetic_energy": "Ba 61%, O 32%"}, {"frequency_cm-1": 44, "symmetry": "B2 (∥ b)", "relative_intensity": 0, "raman_active": true, "kinetic_energy": "Ba 61%, O 32%"}, {"frequency_cm-1": 56, "symmetry": "B1 (∥ c)", "relative_intensity": 0, "raman_active": true, "kinetic_energy": "O 75%"}, {"frequency_cm-1": 72, "symmetry": "A", "relative_intensity": null, "raman_active": true, "kinetic_energy": "Ba 48%, O 38%"}, {"frequency_cm-1": 75, "symmetry": "B1 (∥ c)", "relative_intensity": 0, "raman_active": true, "kinetic_energy": "O 99%"}, {"frequency_cm-1": 77, "symmetry": "B3 (∥ a)", "relative_intensity": 0, "raman_active": true, "kinetic_energy": "O 70%, Si 26%"}, {"frequency_cm-1": 83, "symmetry": "B2 (∥ b)", "relative_intensity": 0, "raman_active": true, "kinetic_energy": "O 58%, Si 20%, Ba 18%"}, {"frequency_cm-1": 87, "symmetry": "B3 (∥ a)", "relative_intensity": 0, "raman_active": true, "kinetic_energy": "O 66%, Ba 21%"}, {"frequency_cm-1": 90, "symmetry": "B2 (∥ b)", "relative_intensity": 0, "raman_active": true, "kinetic_energy": "O 74%"}, {"frequency_cm-1": 99, "symmetry": "A", "relative_intensity": null, "raman_active": true, "kinetic_energy": "O 62%, Si 26%"}, {"frequency_cm-1": 113, "symmetry": "A", "relative_intensity": null, "raman_active": true, "kinetic_energy": "Ba 43%, Fe 31%, O 21%"}, {"frequency_cm-1": 115, "symmetry": "B3 (∥ a)", "relative_intensity": 2, "raman_active": true, "kinetic_energy": "Ba 81%"}, {"frequency_cm-1": 118, "symmetry": "B2 (∥ b)", "relative_intensity": 2, "raman_active": true, "kinetic_energy": "Ba 77%"}, {"frequency_cm-1": 125, "symmetry": "B1 (∥ c)", "relative_intensity": 3, "raman_active": true, "kinetic_energy": "Ba 51%, O 33%"}, {"frequency_cm-1": 127, "symmetry": "B2 (∥ b)", "relative_intensity": 0, "raman_active": true, "kinetic_energy": "O 54%, Si 25%, Fe 21%"}, {"frequency_cm-1": 133, "symmetry": "B3 (∥ a)", "relative_intensity": 0, "raman_active": true, "kinetic_energy": "O 48%, Fe 31%, Si 19%"}, {"frequency_cm-1": 134, "symmetry": "A", "relative_intensity": null, "raman_active": true, "kinetic_energy": "O 69%, Fe 18%"}, {"frequency_cm-1": 146, "symmetry": "B1 (∥ c)", "relative_intensity": 0, "raman_active": true, "kinetic_energy": "O 59%, Fe 31%"}, {"frequency_cm-1": 152, "symmetry": "A", "relative_intensity": null, "raman_active": true, "kinetic_energy": "O 56%, Fe 31%"}, {"frequency_cm-1": 156, "symmetry": "B1 (∥ c)", "relative_intensity": 3, "raman_active": true, "kinetic_energy": "O 54%, Fe 33%"}, {"frequency_cm-1": 190, "symmetry": "B1 (∥ c)", "relative_intensity": 3, "raman_active": true, "kinetic_energy": "O 67%, Si 20%"}, {"frequency_cm-1": 208, "symmetry": "A", "relative_intensity": null, "raman_active": true, "kinetic_energy": "O 58%, Si 42%"}, {"frequency_cm-1": 217, "symmetry": "B3 (∥ a)", "relative_intensity": 2, "raman_active": true, "kinetic_energy": "O 45%, Fe 43%"}, {"frequency_cm-1": 218, "symmetry": "B2 (∥ b)", "relative_intensity": 7, "raman_active": true, "kinetic_energy": "Fe 67%, O 24%"}, {"frequency_cm-1": 242, "symmetry": "A", "relative_intensity": null, "raman_active": true, "kinetic_energy": "O 95%"}, {"frequency_cm-1": 252, "symmetry": "B3 (∥ a)", "relative_intensity": 0, "raman_active": true, "kinetic_energy": "Fe 48%, O 43%"}, {"frequency_cm-1": 256, "symmetry": "B2 (∥ b)", "relative_intensity": 0, "raman_active": true, "kinetic_energy": "O 59%, Fe 28%"}, {"frequency_cm-1": 269, "symmetry": "B2 (∥ b)", "relative_intensity": 0, "raman_active": true, "kinetic_energy": "O 96%"}, {"frequency_cm-1": 281, "symmetry": "B3 (∥ a)", "relative_intensity": 5, "raman_active": true, "kinetic_energy": "O 81%"}, {"frequency_cm-1": 286, "symmetry": "B2 (∥ b)", "relative_intensity": 3, "raman_active": true, "kinetic_energy": "O 81%"}, {"frequency_cm-1": 288, "symmetry": "B3 (∥ a)", "relative_intensity": 1, "raman_active": true, "kinetic_energy": "O 95%"}, {"frequency_cm-1": 293, "symmetry": "B2 (∥ b)", "relative_intensity": 0, "raman_active": true, "kinetic_energy": "O 86%"}, {"frequency_cm-1": 302, "symmetry": "A", "relative_intensity": null, "raman_active": true, "kinetic_energy": "O 91%"}, {"frequency_cm-1": 309, "symmetry": "B1 (∥ c)", "relative_intensity": 0, "raman_active": true, "kinetic_energy": "O 87%"}, {"frequency_cm-1": 311, "symmetry": "B3 (∥ a)", "relative_intensity": 0, "raman_active": true, "kinetic_energy": "O 83%, Si 16%"}, {"frequency_cm-1": 322, "symmetry": "A", "relative_intensity": null, "raman_active": true, "kinetic_energy": "O 90%"}, {"frequency_cm-1": 325, "symmetry": "B1 (∥ c)", "relative_intensity": 1, "raman_active": true, "kinetic_energy": "Si 51%, O 49%"}, {"frequency_cm-1": 333, "symmetry": "B3 (∥ a)", "relative_intensity": 0, "raman_active": true, "kinetic_energy": "O 92%"}, {"frequency_cm-1": 336, "symmetry": "B2 (∥ b)", "relative_intensity": 0, "raman_active": true, "kinetic_energy": "O 77%"}, {"frequency_cm-1": 349, "symmetry": "A", "relative_intensity": null, "raman_active": true, "kinetic_energy": "O 69%, Si 30%"}, {"frequency_cm-1": 363, "symmetry": "B1 (∥ c)", "relative_intensity": 0, "raman_active": true, "kinetic_energy": "O 56%, Si 44%"}, {"frequency_cm-1": 365, "symmetry": "B2 (∥ b)", "relative_intensity": 0, "raman_active": true, "kinetic_energy": "O 86%"}, {"frequency_cm-1": 367, "symmetry": "B3 (∥ a)", "relative_intensity": 7, "raman_active": true, "kinetic_energy": "O 78%"}, {"frequency_cm-1": 372, "symmetry": "A", "relative_intensity": null, "raman_active": true, "kinetic_energy": "O 84%, Si 16%"}, {"frequency_cm-1": 382, "symmetry": "B1 (∥ c)", "relative_intensity": 0, "raman_active": true, "kinetic_energy": "O 89%"}, {"frequency_cm-1": 398, "symmetry": "B3 (∥ a)", "relative_intensity": 5, "raman_active": true, "kinetic_energy": "O 85%"}, {"frequency_cm-1": 413, "symmetry": "A", "relative_intensity": null, "raman_active": true, "kinetic_energy": "O 77%, Si 23%"}, {"frequency_cm-1": 415, "symmetry": "B1 (∥ c)", "relative_intensity": 0, "raman_active": true, "kinetic_energy": "O 97%"}, {"frequency_cm-1": 416, "symmetry": "B2 (∥ b)", "relative_intensity": 0, "raman_active": true, "kinetic_energy": "O 82%"}, {"frequency_cm-1": 416, "symmetry": "A", "relative_intensity": null, "raman_active": true, "kinetic_energy": "O 62%, Si 38%"}, {"frequency_cm-1": 425, "symmetry": "A", "relative_intensity": null, "raman_active": true, "kinetic_energy": "O 71%, Si 29%"}, {"frequency_cm-1": 432, "symmetry": "B3 (∥ a)", "relative_intensity": 14, "raman_active": true, "kinetic_energy": "O 65%, Si 31%"}, {"frequency_cm-1": 433, "symmetry": "B2 (∥ b)", "relative_intensity": 38, "raman_active": true, "kinetic_energy": "O 77%, Si 23%"}, {"frequency_cm-1": 434, "symmetry": "B1 (∥ c)", "relative_intensity": 0, "raman_active": true, "kinetic_energy": "O 91%"}, {"frequency_cm-1": 456, "symmetry": "A", "relative_intensity": null, "raman_active": true, "kinetic_energy": "O 86%"}, {"frequency_cm-1": 457, "symmetry": "B1 (∥ c)", "relative_intensity": 1, "raman_active": true, "kinetic_energy": "O 83%, Si 17%"}, {"frequency_cm-1": 460, "symmetry": "B3 (∥ a)", "relative_intensity": 14, "raman_active": true, "kinetic_energy": "O 73%, Si 22%"}, {"frequency_cm-1": 467, "symmetry": "B2 (∥ b)", "relative_intensity": 9, "raman_active": true, "kinetic_energy": "O 63%, Si 29%"}, {"frequency_cm-1": 495, "symmetry": "B2 (∥ b)", "relative_intensity": 0, "raman_active": true, "kinetic_energy": "O 60%, Si 30%"}, {"frequency_cm-1": 514, "symmetry": "B3 (∥ a)", "relative_intensity": 2, "raman_active": true, "kinetic_energy": "O 59%, Si 31%"}, {"frequency_cm-1": 529, "symmetry": "B1 (∥ c)", "relative_intensity": 33, "raman_active": true, "kinetic_energy": "O 72%, Si 28%"}, {"frequency_cm-1": 550, "symmetry": "A", "relative_intensity": null, "raman_active": true, "kinetic_energy": "O 58%, Si 42%"}, {"frequency_cm-1": 575, "symmetry": "B1 (∥ c)", "relative_intensity": 13, "raman_active": true, "kinetic_energy": "Si 62%, O 38%"}, {"frequency_cm-1": 578, "symmetry": "B3 (∥ a)", "relative_intensity": 1, "raman_active": true, "kinetic_energy": "Si 64%, O 32%"}, {"frequency_cm-1": 601, "symmetry": "B2 (∥ b)", "relative_intensity": 0, "raman_active": true, "kinetic_energy": "Si 55%, O 40%"}, {"frequency_cm-1": 646, "symmetry": "B2 (∥ b)", "relative_intensity": 7, "raman_active": true, "kinetic_energy": "Si 75%, O 25%"}, {"frequency_cm-1": 665, "symmetry": "B3 (∥ a)", "relative_intensity": 24, "raman_active": true, "kinetic_energy": "Si 67%, O 32%"}, {"frequency_cm-1": 666, "symmetry": "B1 (∥ c)", "relative_intensity": 0, "raman_active": true, "kinetic_energy": "Si 68%, O 32%"}, {"frequency_cm-1": 750, "symmetry": "B3 (∥ a)", "relative_intensity": 0, "raman_active": true, "kinetic_energy": "Si 87%"}, {"frequency_cm-1": 758, "symmetry": "B2 (∥ b)", "relative_intensity": 1, "raman_active": true, "kinetic_energy": "Si 86%", "motion": "stretches Si–O"}, {"frequency_cm-1": 761, "symmetry": "A", "relative_intensity": null, "raman_active": true, "kinetic_energy": "Si 83%, O 17%", "motion": "stretches Si–O"}, {"frequency_cm-1": 780, "symmetry": "A", "relative_intensity": null, "raman_active": true, "kinetic_energy": "Si 84%, O 16%"}, {"frequency_cm-1": 786, "symmetry": "B1 (∥ c)", "relative_intensity": 0, "raman_active": true, "kinetic_energy": "Si 78%, O 22%", "motion": "stretches Si–O"}, {"frequency_cm-1": 966, "symmetry": "A", "relative_intensity": null, "raman_active": true, "kinetic_energy": "O 70%, Si 30%", "motion": "stretches Si–O"}, {"frequency_cm-1": 986, "symmetry": "B2 (∥ b)", "relative_intensity": 28, "raman_active": true, "kinetic_energy": "O 59%, Si 41%", "motion": "stretches Si–O"}, {"frequency_cm-1": 986, "symmetry": "B3 (∥ a)", "relative_intensity": 19, "raman_active": true, "kinetic_energy": "O 58%, Si 42%", "motion": "stretches Si–O"}, {"frequency_cm-1": 987, "symmetry": "B1 (∥ c)", "relative_intensity": 8, "raman_active": true, "kinetic_energy": "O 58%, Si 42%", "motion": "stretches Si–O"}, {"frequency_cm-1": 1015, "symmetry": "A", "relative_intensity": null, "raman_active": true, "kinetic_energy": "O 79%, Si 21%", "motion": "stretches Si–O"}, {"frequency_cm-1": 1019, "symmetry": "B1 (∥ c)", "relative_intensity": 0, "raman_active": true, "kinetic_energy": "O 79%, Si 21%", "motion": "stretches Si–O"}, {"frequency_cm-1": 1028, "symmetry": "B2 (∥ b)", "relative_intensity": 100, "raman_active": true, "kinetic_energy": "O 77%, Si 23%", "motion": "stretches Si–O"}, {"frequency_cm-1": 1032, "symmetry": "B3 (∥ a)", "relative_intensity": 45, "raman_active": true, "kinetic_energy": "O 67%, Si 33%", "motion": "stretches Si–O"}, {"frequency_cm-1": 1039, "symmetry": "B2 (∥ b)", "relative_intensity": 6, "raman_active": true, "kinetic_energy": "O 68%, Si 32%", "motion": "stretches Si–O"}, {"frequency_cm-1": 1058, "symmetry": "A", "relative_intensity": null, "raman_active": true, "kinetic_energy": "O 79%, Si 21%", "motion": "stretches Si–O"}, {"frequency_cm-1": 1068, "symmetry": "B3 (∥ a)", "relative_intensity": 49, "raman_active": true, "kinetic_energy": "O 78%, Si 22%", "motion": "stretches Si–O"}, {"frequency_cm-1": 1080, "symmetry": "B1 (∥ c)", "relative_intensity": 16, "raman_active": true, "kinetic_energy": "O 65%, Si 35%", "motion": "stretches Si–O"}, {"frequency_cm-1": 1089, "symmetry": "B3 (∥ a)", "relative_intensity": 1, "raman_active": true, "kinetic_energy": "O 78%, Si 22%", "motion": "stretches Si–O"}, {"frequency_cm-1": 1095, "symmetry": "A", "relative_intensity": null, "raman_active": true, "kinetic_energy": "O 64%, Si 36%", "motion": "stretches Si–O"}, {"frequency_cm-1": 1119, "symmetry": "B1 (∥ c)", "relative_intensity": 10, "raman_active": true, "kinetic_energy": "O 82%, Si 18%", "motion": "stretches Si–O"}, {"frequency_cm-1": 1128, "symmetry": "B2 (∥ b)", "relative_intensity": 0, "raman_active": true, "kinetic_energy": "O 81%, Si 19%", "motion": "stretches Si–O"}, {"frequency_cm-1": 1132, "symmetry": "A", "relative_intensity": null, "raman_active": true, "kinetic_energy": "O 87%", "motion": "stretches Si–O"}, {"frequency_cm-1": 1145, "symmetry": "B2 (∥ b)", "relative_intensity": 2, "raman_active": true, "kinetic_energy": "O 83%, Si 17%", "motion": "stretches Si–O"}, {"frequency_cm-1": 1156, "symmetry": "B3 (∥ a)", "relative_intensity": 13, "raman_active": true, "kinetic_energy": "O 84%, Si 16%", "motion": "stretches Si–O"}, {"frequency_cm-1": 1177, "symmetry": "B1 (∥ c)", "relative_intensity": 94, "raman_active": true, "kinetic_energy": "O 79%, Si 21%", "motion": "stretches Si–O"}]}, "structure": {"cell": {"a": 7.416, "b": 7.564, "c": 8.084}, "sites": [["Ba", "2a", 0, 0, 0.0236], ["Fe", "2b", 0, 0.5, 0.81], ["Si", "4c", 0.1846, 0.2798, 0.3279], ["Si", "4c", 0.2426, 0.6844, 0.2948], ["O", "4c", 0.0274, 0.7194, 0.2731], ["O", "4c", 0.1499, 0.2762, 0.8528], ["O", "4c", 0.1923, 0.2552, 0.5263], ["O", "4c", 0.2259, 0.6266, 0.7769], ["O", "4c", 0.2251, 0.9705, 0.7194]], "relaxed_in": "r²SCAN+U (U = 2.5 eV on Fe)", "starting_structure": "a calculated one from the Materials Project"}, "ground_state": {"method": "r²SCAN+U", "program": "dft", "energy_above_hull_meV_per_atom": 0, "magnetic_order": "ferromagnetic", "kind_of_order_is_decided_in_this_method": false}, "notes_on_the_results": {"notes": ["The second strongest line, at 1177 cm⁻¹, is 94% as strong as the strongest, so a small error could make them change places.", "The Born charges, as means over directions and each element's atoms, are 2.66 for Ba, 2.09 for Fe, 3.32 for Si and −1.80 for O. A line's dipole needn't follow from the mean Born charges, since their principal values run from 0.82 to 2.80 for Fe and from −3.14 to −1.04 for O.", "The remaining notes are on the crystal's structure and ground state.", "The magnetic order is undecided, since the lowest states are too close to rank with confidence.", "The gap depends on the order: in r²SCAN+U and on the same k-points, another state, with opposed spins and no net moment, has a gap that is 0.10 eV wider."]}, "run_times": {"this_property": ["r²SCAN+U finite-difference Γ-point phonons with their ground state (32 atoms, 3×3×3 k-mesh, spin-polarised): 47 min on 16 vCPUs (AMD EPYC).", "r²SCAN+U single point with Berry-phase polarisation (32 atoms, 3×3×3 k-mesh, spin-polarised): 3.4 min on 4 vCPUs (AMD EPYC).", "r²SCAN+U single point with Berry-phase polarisation, 48 runs (32 atoms, 3×3×3 k-mesh, spin-polarised): 80 s to 2.8 min each on 16 vCPUs (AMD EPYC), summing to 1.7 h.", "HSE06 single point (32 atoms, 8 k-points, spin-polarised): 2.7 min on 16 vCPUs (AMD EPYC).", "HSE06 DFPT permittivity and Born charges with their ground state (32 atoms, 8 k-points, spin-polarised): 17 min on 32 vCPUs (AMD EPYC).", "Together these used 50 vCPU-hours."]}}